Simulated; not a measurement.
{"formula": "Cd2GeO4", "space_group": "Pnma", "property": "relaxed structure and ground state", "method": {"name": "PBE+D3", "program": "dft", "in_general": "The crystal is relaxed with density functional theory in a plane-wave PAW code, using PBE+D3, with spin. That is PBE, a GGA functional, with the D3(BJ) correction for dispersion forces. DFT starts from a learned potential's guess (PET-MAD or PET-OMat) where that lies near the starting structure, and from the starting structure too where the guess goes far. A few collinear magnetic orders are tried wherever a moment survives, and the relaxation keeps the starting symmetry unless such an order lowers it. All this is at 0 K, for perfectly ordered crystals, without zero-point energy, spin–orbit coupling or a Hubbard U."}, "values": {"volume_Å3_per_atom": 13.99, "density_g_per_cm3": 6.13, "formation_energy_eV_per_atom": -1.399, "band_gap_eV": 1.15, "least_direct_gap_eV": 1.15, "magnetic_order": "none"}, "structure": {"cell": {"a": 11.25, "b": 6.631, "c": 5.252}, "sites": [["Cd", "4a", 0, 0, 0], ["Cd", "4c", 0.2192, 0.25, 0.4879], ["Ge", "4c", 0.4014, 0.25, 0.9329], ["O", "4c", 0.0476, 0.25, 0.7114], ["O", "4c", 0.4031, 0.25, 0.2679], ["O", "8d", 0.1657, 0.538, 0.2782]], "relaxed_in": "PBE+D3", "starting_structure": "a measured one from the Crystallography Open Database", "before_relaxation": {"space_group": "Pnma", "cell": {"a": 11.12, "b": 6.57, "c": 5.19}, "sites": [["Cd", "4a", 0, 0, 0], ["Cd", "4c", 0.221, 0.25, 0.478], ["Ge", "4c", 0.4, 0.25, 0.93], ["O", "4c", 0.041, 0.25, 0.706], ["O", "4c", 0.4, 0.25, 0.254], ["O", "8d", 0.164, 0.528, 0.276]]}}, "measured": ["Measured at an unlisted temperature: a = 11.120 Å, b = 6.570 Å and c = 5.190 Å (Kristallografiya 17, 217, 1972; COD 1525661). The relaxed volume is 3.3% larger. In the measured cell, the relaxed fractional coordinates put every atom within 0.08 Å of its measured place."], "notes_on_the_results": {"notes": ["Relaxed Cd₂GeO₄: space group Pnma, 28 atoms in the primitive cell, 13.99 Å³ per atom, 6.13 g/cm³", "Neighbours: Cd1 has 6 O (2 at 2.31, 2 at 2.33 and 2 at 2.38 Å) [CdO₆ octahedron, angles 73 to 107°]. Cd2 has 6 O at 2.26 to 2.45 Å [CdO₆ octahedron, angles 70 to 113°]. Ge has 4 O (1 at 1.76, 2 at 1.79 and 1 at 1.81 Å) [GeO₄ tetrahedron, angles 101 to 117°]. O1 has 1 Ge at 1.81 Å and 3 Cd (1 at 2.26 and 2 at 2.31 Å). O2 has 1 Ge at 1.76 Å and 3 Cd (2 at 2.33 and 1 at 2.37 Å). O3 has 1 Ge at 1.79 Å and 3 Cd (1 at 2.29, 1 at 2.38 and 1 at 2.45 Å). The shortest Cd–Ge distance is 3.02 Å and Cd–Cd 3.32 Å.", "Formation energy: −1.399 eV per atom, from hcp Cd (space group P6_3/mmc), Ge (space group Fd-3m) and O₂ molecules.", "Magnetism: no moments survive from a start with parallel spins.", "Band gap (PBE+D3): 1.15 eV, direct, at Γ."]}, "run_times": {"this_calculation": ["The learned potential PET-MAD, first guess at the structure, which DFT may not use (28 atoms): 11 s on 4 vCPUs (AMD EPYC).", "PBE+D3 single point, 2 runs (28 atoms): 31 s (108 k-points) and 32 s (24 k-points, spin-polarised) on 4 vCPUs (Intel Xeon).", "PBE+D3 relaxation (28 atoms, 24 k-points, 5 steps): 14 s on 4 vCPUs (AMD EPYC).", "PBE+D3 single point with band energies (28 atoms, 24 k-points, bands at 63 k-points): 9 s on 16 vCPUs (AMD EPYC).", "PBE+D3 single point with band energies, 2 runs (28 atoms, 24 k-points): 11 s (bands at 21 k-points) and 17 s (bands at 6 k-points) on 4 vCPUs.", "s-dftd3, D3 dispersion energies at several volumes (28 atoms): 2 s on 4 vCPUs (AMD EPYC).", "Together these used 10 vCPU-minutes."]}}